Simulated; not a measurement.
{"fragment": "CH3NH", "formula": "CH4N", "face": "tetragonal WSi₂(112)", "about": "Part of a network of reactions for the thermal atomic layer deposition of WSi2 on itself. The slab was cut from the crystal at rev-vdW-DF2's lattice (a = 3.226, c = 7.858 Å), and is 8.4 Å thick, with its lowest 57% of atoms held and Si outermost. In rev-vdW-DF2 it had the lowest surface energy of 19 endings of 9 low-index faces that aren't polar, each in its smallest cell, at chemical potentials midway between those of the film's equilibria with its two neighbouring solids. In rev-vdW-DF2's tests of this slab with Cl, CO and an adatom, a finer k-mesh than the energies' moved an energy of adsorption by up to 0.005 eV (0.3%), a wider cell (where the site was the same) by 0.04 eV (2.4%), and more held layers by 0.09 eV (5.5%), where the percentages are of those energies' mean size. Its outer atoms shift off their symmetric places, in patterns that lie within 0.02 eV a cell of one another. The film is taken to be this form of the crystal, though it may grow in another, or be amorphous.", "method": "Plane-wave PAW DFT. rev-vdW-DF2 made the structures and vibrations, from starts that learned potentials proposed, and r²SCAN+rVV10, optB88-vdW and RPBE are single points on those structures. optB88-vdW is close kin to rev-vdW-DF2, so their agreement shows little, and RPBE has no dispersion, so it binds large fragments too weakly. A star marks what is adsorbed. Each fragment is alone in its cell on a clean face, where a film that grows is crowded and rough. Energies are electronic, with no zero-point energy unless they say so. The slab is W24Si60, with its lowest 48 atoms held, in a cell of 1.24 nm² by 25 Å, with a dipole correction. Its k-mesh is 2×2 shifted for structures and 3×3 for energies, which are extrapolated from a Gaussian smearing of 0.2 eV. Each energy had a search for lower electronic states. rev-vdW-DF2's also tested for a magnet, and the other methods have spin only where it found one. Free molecules and solids were relaxed in rev-vdW-DF2 too, in cells and meshes of their own, and each method has one cutoff for them and the slab. Atoms count as bonded within 1.22 times the sum of their covalent radii plus 0.1 Å, and hollows of different stacking aren't told apart. Wavenumbers are with the slab held still, so by the reduced mass the stretch of a bond to one of its atoms is too low, by up to about half where that atom is much the lighter.", "search": "The learned potential PET-MAD relaxed 40 starts, which were made by docking it at random sites. It then tried 16 changes to the lowest. Another learned potential relaxed 96 more starts. DFT relaxed 5 of the proposed structures.", "known_errors": ["Against 9 binding energies of H, O and small molecules on Ru, Rh and Ir, derived from measurements, the mean absolute error was 0.33 eV (29% of the mean size) in rev-vdW-DF2, 0.49 (43%) in r²SCAN+rVV10, 0.33 (29%) in optB88-vdW and 0.29 (25%) in RPBE. In rev-vdW-DF2, all of them were too strong. RPBE's error is mostly that of NH₃ and two alkanes, which it binds too weakly or not at all. In rev-vdW-DF2, 7 differences between them of over 0.2 eV (0.61 on average) were 25% off, and 100% had the right sign. So rev-vdW-DF2 missed our pass mark (0.2 eV and 25%, with differences under 50% off and 85% right in sign). Trends between faces are barely tested. No measured case had a halogen, a precursor or a large ligand, or was on Mo or a compound.", "A random 75 early fragments were searched again, about three times as hard and from another seed. In rev-vdW-DF2 that found a state over 0.1 eV lower (3% of a mean formation energy) in 6 of them, by at most 0.8 eV. The larger ones among them had had about 50 to 65 starts on PET-MAD, where later ones have 112."], "first_starts_that_became_something_else_on_PET-MAD": {"CH2NH* + H*": 1}, "formation_energy_eV": {"reaction": "CH4(g) + NH3(g) → CH3NH* + 1.5 H2(g)", "rev-vdW-DF2": -0.21, "r²SCAN+rVV10": -0.2, "optB88-vdW": -0.28, "RPBE": 0.35, "range": "0.63 eV, 242% of their mean size (0.08 eV without RPBE)", "signs": "differ, but only by RPBE's"}, "in_rev-vdW-DF2": {"bonded": "N to 1 Si", "bonds_to_the_slab_Å": {"N5–Si(s)": [1.72]}, "own_bonds_Å": {"C1–H2": 1.1, "C1–H3": 1.1, "C1–H4": 1.1, "C1–N5": 1.46, "N5–H6": 1.02}, "bader_charge_e": -0.73, "bader_charges_e": {"C1": 0.35, "H2": 0.0, "H3": 0.0, "H4": 0.02, "N5": -1.47, "H6": 0.37}, "work_function_eV": {"clean": 4.63, "with_it": 4.24}, "largest_move_of_a_slab_atom_Å": 0.15, "poses_and_their_eV_above_it_on_the_structures_mesh": [["N to 1 Si", 0.0], ["N to 1 Si", 0.02], ["N to 1 Si and 1 W", 0.41]], "structure_Å": "C1 0.00 0.00 2.75; H2 -0.62 0.61 3.43; H3 0.65 -0.65 3.36; H4 -0.67 -0.64 2.16; N5 0.77 0.84 1.84; H6 1.39 1.51 2.30; Si(s) 0.82 0.80 0.12"}, "run_times": ["a search for a fragment's poses with the learned potential PET-MAD (90 atoms): 255 s on 16 vCPUs (Intel Xeon).", "relaxations with a learned potential, and not DFT (90 atoms): 14 s on one shared H100.", "rev-vdW-DF2 relaxation of a slab, 6 runs (84 to 90 atoms): 26 to 251 s each on 16 vCPUs (AMD EPYC, Intel Xeon).", "rev-vdW-DF2 single point on a slab, with a search for lower electronic states, 3 runs (84 to 90 atoms): 16 to 221 s each on 16 vCPUs (AMD EPYC).", "r²SCAN+rVV10 single point on a slab, with a search for lower electronic states, 2 runs (84 to 90 atoms): 82 to 182 s each on 16 vCPUs (AMD EPYC, Intel Xeon).", "optB88-vdW single point on a slab, with a search for lower electronic states, 2 runs (84 to 90 atoms): 29 to 47 s each on 16 vCPUs (AMD EPYC).", "RPBE single point on a slab, with a search for lower electronic states, 2 runs (84 to 90 atoms): 19 to 74 s each on 16 vCPUs (AMD EPYC, Intel Xeon).", "rev-vdW-DF2 force constants of an adsorbate by finite differences in the DFT code (90 atoms): 1,287 s on 16 vCPUs (Intel Xeon)."]}